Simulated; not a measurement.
{"formula": "AgCuGa2Te2Se2", "space_group": "C2", "property": "point defect", "of": {"defect": "Ag vacancy"}, "method": {"name": "DD-RSH-CAM supercell at one k-point, with the atoms held where r²SCAN+rVV10 left them after a search in PBEsol, and corrected for its size", "program": "VASP 6.6.1, with our DFT code for the band gap and the permittivities, and pydefect 0.10.1 for the correction", "known_error": "This sort of defect wasn't checked systematically, but donors' levels deeper than 0.1 eV were 0.4 eV from measured ones on average, and anion vacancies' 0.2 eV."}, "notes": ["Charges from +1 to −1 were calculated, in a supercell of 48 atoms whose images lie 11.1 Å apart. There, at one mean-value k-point, away from Γ, VASP relaxed six defect structures with PBEsol, and then, with r²SCAN+rVV10, the best at each charge that the defect held. A relaxation stops, often at its first step in the second functional, once it is predicted to gain under 4 meV more in the first or 8 meV in the second, and that gain is counted. One that runs out of steps may have up to 50 meV left. The size correction (after Kumagai and Oba) uses a static permittivity of 12.0 to 12.6 by axis.", "A shallow level's depth isn't the hybrid's own, since the model takes its mass and permittivity from the study in r²SCAN.", "The remaining notes are on the crystal's structure and ground state.", "r²SCAN+rVV10 puts Cu's and Ag's filled d levels too high, so such a compound's gap is typically 0.6 to 1.1 eV too narrow, and can close.", "With spin–orbit coupling a gap in r²SCAN+rVV10 is usually too narrow, so it needn't be nearer the real one than the gap without."], "caution": "Some of these results are doubtful; see the notes after them.", "values": {"host_band_gap_eV": 1.53, "stable_charges": [0, -1], "transition_levels": [{"charges": "0/-1", "above_valence_band_eV": 0.04, "below_conduction_band_eV": 1.49, "kind": "shallow acceptor"}]}, "structure": {"cell": {"a": 8.38, "b": 11.56, "c": 5.911, "beta": 134.21}, "sites": [["Ag", "2a", 0, 0, 0], ["Cu", "2b", 0, 0.7792, 0.5], ["Ga", "2a", 0, 0.5096, 0], ["Ga", "2b", 0, 0.2717, 0.5], ["Te", "4c", 0.2378, 0.6477, 0.9853], ["Se", "4c", 0.2315, 0.3855, 0.466]], "relaxed_in": "r²SCAN+rVV10", "starting_structure": "a calculated one from the Materials Project"}, "ground_state": {"method": "r²SCAN+rVV10", "program": "our DFT code", "energy_above_hull_meV_per_atom": 34, "magnetic_order": "none"}, "notes_on_the_results": {"notes": ["VASP then ran DD-RSH-CAM on two of the defect's structures and on the perfect cell, with the atoms held. Those are the states that were stable in r²SCAN or might become so, and the hybrid hasn't tested any other charge. The valence-band top is the perfect cell's highest level, moved by r²SCAN's step from its k-point to the true top, and the gap of 1.5 eV is DD-RSH-CAM's by our DFT code. These values leave out spin–orbit coupling, which narrows the ground state's gap by 0.12 eV. DD-RSH-CAM's share of exact exchange falls from 100% at short range to 10% at long range, which is the inverse of the crystal's electronic permittivity, and is half way between at 0.4 Å. In our tests DD-RSH-CAM gives Cu₂O its measured gap, but makes those of CuCl, CuBr and CuI 0.5 to 0.8 eV too wide.", "As the Fermi level rises through the gap, the defect's charge goes from 0 to −1. (0/−1) is shallow: no deeper state of its hole was found, and a hydrogen-like model with a calculated band mass of 0.51 free-electron masses binds it by roughly 0.045 eV. No positive state was found to be stable in the gap.", "Counting from the valence-band top, the study from r²SCAN+rVV10's energies, in HSE06's gap of 1.2 eV, has (0/−1) shallow, about 0.045 eV from the valence-band top by a hydrogen-like model.", "At a charge of −1, its 2 nearest Se (at first 2.62 Å away) move about 0.15 Å inwards, and its 2 nearest Te (at first 2.74 Å away) move about 0.3 Å inwards.", "In DD-RSH-CAM some of the charge is in a band at a charge of 0, so that state is left out.", "These further numbers aren't settled. A state at a charge of 0 isn't counted, since some of the charge is in a band. If it is counted, then by DD-RSH-CAM's own states, at 0 and −1, (0/−1) lies 0.15 eV above the valence-band top. The energy of so spread a hole depends on the cell. At its one k-point, the perfect crystal's highest filled level lies 0.16 eV below the valence-band top, and the hole gains up to 0.17 eV by exchange with itself."]}, "run_times": {"this_property": ["Our DFT code, r²SCAN DFPT permittivity and Born charges with their ground state (8 atoms, 200 k-points, further k-points of its own for the field's response): 1.9 min on 16 vCPUs (AMD EPYC).", "Our DFT code, RPA@r²SCAN dielectric matrix at one q-point with its ground state (8 atoms, 4 k-points, 856 empty bands, 150 eV screening cutoff): 40 s on 16 vCPUs (Intel Xeon).", "Our DFT code, DD-RSH-CAM single point (8 atoms, 75 k-points): 2.1 min on 16 vCPUs (Intel Xeon).", "Our DFT code, DD-RSH-CAM's screened stand-in single point with band energies (8 atoms, 75 k-points, bands at 2 k-points): 1.8 min on 16 vCPUs (Intel Xeon).", "Our DFT code, r²SCAN single point, 2 runs (8 atoms): 11 s (48 k-points) and 45 s (200 k-points) on 4 vCPUs (Intel Xeon).", "Our DFT code, r²SCAN single point with band energies, 3 runs (8 atoms): from 13 s (112 k-points, bands at 4 k-points) to 39 s (120 k-points, bands at 180 k-points) on 4 vCPUs, summing to 75 s.", "Our DFT code, HSE06 single point with band energies (8 atoms, 75 k-points, bands at 2 k-points): 1.9 min on 16 vCPUs (Intel Xeon 6975P-C).", "Our DFT code, r²SCAN DFPT Γ-point phonons, permittivity and Born charges with their ground state (8 atoms, 200 k-points, further k-points of its own for the field's response): 2.9 min on 16 vCPUs (AMD EPYC).", "pydefect, finite-size charge corrections, 6 runs: 2 to 3 s each on 4 vCPUs, summing to 13 s.", "Its runs, timed or not, include those on the perfect crystal, and the semilocal search for the defect's structures."]}}